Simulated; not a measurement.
{"formula": "Sr5Al2Sb6", "space_group": "Pnma", "property": "point defect", "of": {"defect": "Sn on Sb's site", "site": ["Sb", "4c", 0.5018, 0.25, 0.9095]}, "method": {"name": "r²SCAN+rVV10 supercell at one k-point, searched from several starting structures in PBEsol, corrected for its size, and set against HSE06's band edges", "program": "VASP 6.6.1, with our DFT code for the band edges and the permittivity, and pydefect 0.10.1 for the correction", "known_error": "Twenty-four acceptors' levels were 0.26 eV from measured ones on average, and mostly too deep; formation energies were 0.5 eV off for Schottky and Frenkel pairs, nearly all in halides, and a like calculation of neutral oxygen vacancies was 0.8 eV off."}, "notes": ["The remaining notes are on the crystal's structure and ground state.", "Without spin–orbit coupling, a narrow gap in r²SCAN+rVV10 of a compound of Sb, Te, Hg or Tl can be too wide as well as too narrow."], "caution": "Some of these results are doubtful; see the notes after them.", "structure": {"cell": {"a": 12.142, "b": 10.366, "c": 13.404}, "sites": [["Sr", "4c", 0.1618, 0.25, 0.1862], ["Sr", "8d", 0.0804, 0.0257, 0.763], ["Sr", "8d", 0.1688, 0.0212, 0.4648], ["Al", "4c", 0.3114, 0.25, 0.799], ["Al", "4c", 0.4216, 0.25, 0.5665], ["Sb", "4c", 0.1491, 0.25, 0.9359], ["Sb", "4c", 0.3549, 0.25, 0.3779], ["Sb", "4c", 0.4542, 0.25, 0.1213], ["Sb", "4c", 0.5018, 0.25, 0.9095], ["Sb", "8d", 0.1731, 0.5557, 0.1703]], "relaxed_in": "r²SCAN+rVV10", "starting_structure": "a calculated one from the Materials Project"}, "values": {"host_band_gap_eV": 1.29, "stable_charges": [0, -1], "transition_levels": [{"charges": "0/-1", "above_valence_band_eV": 0.28, "below_conduction_band_eV": 1.01}], "formation_energy_with_fermi_level_at_valence_band_top_eV": {"+2": 1.4, "+1": 1.03, "0": 0.94, "-1": 1.22}, "formation_energy_with_fermi_level_in_mid_gap_eV": 0.57, "growth_for_these_energies": {"favours_the_defect": "most", "chemical_potentials_from_elements_at_0_K_eV": {"Sn": 0.0, "Sb": -0.22}, "in_equilibrium_with": ["elemental Sn", "solid Sr₃Al₂Sb₄ (structure by analogy)", "solid Sr₃AlSb₃ from the Materials Project"]}, "unpaired_electrons": {"0": 1, "-1": 0}, "capture_of_a_carrier": {"charge_before": 0, "captures": "electron", "zero_phonon_line_eV": 1.01, "relaxation_energy_eV": 0.18, "mean_phonon_energy_meV": 16, "huang_rhys_factor": 10.7, "classical_barrier_to_nonradiative_capture_eV": 0.98, "emission_peak_if_radiative_eV": 0.83, "emission_width_at_300_K_eV": 0.23}}, "ground_state": {"method": "r²SCAN+rVV10", "program": "our DFT code", "energy_above_hull_meV_per_atom": 0, "magnetic_order": "none"}, "notes_on_the_results": {"notes": ["Charges from +3 to −1 were calculated, in a supercell of 52 atoms whose images lie 10.4 Å apart. There, at one mean-value k-point, away from Γ, VASP relaxed 16 defect structures with PBEsol, and then, with r²SCAN+rVV10, the best at each charge that the defect held. A relaxation stops, often at its first step in the second functional, once it is predicted to gain under 4 meV more in the first or 8 meV in the second, and that gain is counted. One that runs out of steps may have up to 50 meV left. The size correction (after Kumagai and Oba) uses a static permittivity of 16 to 21 by axis. Of three sites it is on the one that is lowest at a charge of −1, by 0.11 and 0.37 eV in PBEsol. Its other charges were started only there, and on another site its levels may differ. Of the five sites that Sb has, only three were calculated.", "Aligned by the mean electrostatic potential, HSE06's valence-band top lies 0.16 eV below r²SCAN+rVV10's, and its conduction-band bottom 0.08 eV above r²SCAN+rVV10's, whose gap is 1.05 eV with the supercell's settings. These values leave out spin–orbit coupling, which narrows the ground state's gap by 0.07 eV. Unless it is said below, a deep level stays put while those edges move, so its depth changes by that edge's shift.", "No positive state was found to be stable in the gap (though the crossing (+1/0) lies only 0.09 eV inside the valence band).", "At a charge of −1, it has 1 Al at 2.74 Å and 1 Sb at 2.87 Å, where Sb had 1 Al at 2.75 Å and 1 Sb at 2.90 Å. At a charge of 0, with one unpaired electron and 33% of the atoms' spin on one Sn, it has 1 Al at 2.77 Å, 1 Sb at 2.84 Å and 1 Sr at 3.37 Å, where Sb had 1 Al at 2.75 Å, 1 Sb at 2.90 Å and 1 Sr at 3.41 Å.", "At a charge of 0 the defect can capture an electron from the conduction-band bottom, which frees 1.01 eV. The atoms then move, by 3.1 amu^½ Å in mass-weighted distance, and give 0.18 eV to phonons, so the emission peaks at 0.83 eV. Of that relaxation, 0.06 eV is the correction for the cell's size, mostly for the ions' polarisation beyond it. The motion and its forces are only those within the cell. By the forces that set off that motion, the phonons' mean energy is 16 meV, and so the Huang–Rhys factor is 11. That makes the band 0.13 eV wide at half its height in the cold, and 0.23 eV at 300 K. The two states' parabolas cross 0.98 eV up, which is the classical barrier to capture without light. Any error in HSE06's gap passes into these energies. Stiff modes rule the phonons' mean energy, so the Huang–Rhys factor is a lower bound. In our tests in GaN, this method's emission peaks were 0.15 to 0.9 eV too low.", "With the Fermi level at the valence-band top, the formation energy is 2.19 eV at a charge of +3. By these runs that charge is never stable, and in a larger cell the defect may not keep it.", "With the Fermi level less than 0.07 eV below the conduction-band bottom its energy is below zero, so it would form until it had pushed the Fermi level back.", "At a charge of +2, where it isn't stable, the last carriers may be the band's own, which only so small a cell holds near the defect. Only the nearest neighbours are listed, so longer bonds may be left out.", "Another form of this crystal is 2 meV per atom lower, so this one may be unstable to a distortion that this supercell can't hold."]}, "run_times": {"this_property": ["Our DFT code, r²SCAN single point, 2 runs (52 atoms): 15 s (8 k-points) and 30 s (24 k-points) on 16 vCPUs (AMD EPYC).", "Our DFT code, r²SCAN single point with band energies, 4 runs (52 atoms): from 29 s (3×3×3 k-mesh, bands at 4 k-points) to 73 s (8 k-points, bands at 43 k-points) on 16 vCPUs (AMD EPYC), summing to 3.2 min.", "Our DFT code, HSE06 single point with band energies (52 atoms, 4 k-points, bands at 2 k-points): 38 min on 32 vCPUs (AMD EPYC).", "Our DFT code, r²SCAN DFPT Γ-point phonons, permittivity and Born charges with their ground state (52 atoms, 3×3×3 k-mesh, further k-points of its own for the field's response): 17 min on 16 vCPUs (AMD EPYC).", "pydefect, finite-size charge corrections, 31 runs: 2 to 4 s each on 4 vCPUs (AMD EPYC), summing to 82 s.", "Its runs, timed or not, include those on the perfect crystal, and any on an element, but not those behind its hull of competing phases."]}}